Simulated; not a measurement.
{"formula": "TaNb6Sb", "space_group": "Pm-3", "property": "optical response and colour of a metal", "method": {"name": "r²SCAN", "program": "dft", "known_error": "In our tests on 21 metals, its reflectance near 633 nm missed the measured one by 4 percentage points in the median, but by 19 to 28 in copper, TiN and AuAl₂, and in an earlier test by 38 in VN."}, "notes": ["The spectrum is that of independent particles, without local fields or spin–orbit coupling. The free electrons' damping isn't calculated, but taken as 0.1 eV. The transitions between bands are smeared by 0.1 eV, and their lifetimes, which would smooth peaks and dips, are left out.", "A reflectance is a flat surface's at normal incidence, and the colour is that of its mirror reflection in daylight. They and ε are means over polarisations. The film is free-standing and has that mean ε, and the sunlight is AM1.5G. The sphere is far smaller than the wavelength, and a value for a range is a mean over photon energy.", "The lowest plasmon is taken as the first energy at which ε₁ rises through zero with an ε₂ under 2, or under 5 if that zero is sharp. The strongest peak of energy loss can lie far higher. Over 8 eV ε₁ often grazes zero, so the plasmon can be many eV wide, and another zero could have counted. Its energy hasn't been tested against measurement."], "structure": {"cell": {"a": 5.283}, "sites": [["Ta", "1a", 0, 0, 0], ["Nb", "6f", 0.2436, 0, 0.5], ["Sb", "1b", 0.5, 0.5, 0.5]], "relaxed_in": "r²SCAN", "starting_structure": "a guess, made by putting other elements into another crystal's structure, and relaxing or resizing it with learned potentials"}, "values": {"unscreened_plasma_energy_of_free_electrons_eV": 2.13, "lowest_plasmon_eV": 20.59, "interband_onset_eV": null, "reflectance_percent": {"450 nm": 58, "550 nm": 59, "633 nm": 62, "650 nm": 62}, "permittivity_at_633_nm": {"ε1": -4.2, "ε2": 28}, "interband_ε2": {"0.5 eV": 135, "0.75 eV": 102, "1 eV": 70, "1.25 eV": 61, "1.5 eV": 41, "2 eV": 27, "3 eV": 19, "5 eV": 12}, "plasmonic_quality_−ε1/ε2_at_633_nm": 0.15, "colour_CIELAB": {"L*": 81, "a*": 2, "b*": 2, "C*": 2}, "sunlight_absorbed_by_an_opaque_piece_percent": 34, "daylight_through_a_10_nm_film_percent": 17, "absorption_of_a_small_sphere_in_water_um2_per_um3": {"400 to 700 nm": 12, "700 to 1350 nm": 3.1}, "mean_interband_ε2_from_800_to_2500_nm": 79}, "ground_state": {"method": "r²SCAN", "program": "dft", "energy_above_hull_meV_per_atom": 0, "magnetic_order": "none"}, "notes_on_the_results": {"notes": ["With the transitions between bands, the lowest plasmon lies at 20.59 eV, where the mean ε₁ rises through zero and ε₂, with the free electrons' part, is 0.32.", "The mean ε₂ of the transitions between bands is already over 1 at 0.3 eV, the lowest energy that is looked at, so no onset is given. A clear window, in which it stays under 1 just above the plasmon, is looked for only where the plasmon lies under 5 eV.", "The absorption of a small sphere of it in water has no strong, clear peak between 0.5 and 5 eV, but rises to 47 μm² per μm³ by 5 eV. The sphere's plasmon needs ε₁ near −3.5 and a small ε₂."]}, "run_times": {"this_property": ["r²SCAN single point with independent-particle optics (8 atoms, 432 k-points, 133 bands, k·p interpolation between the k-points): 64 s on 4 vCPUs (AMD EPYC)."]}}